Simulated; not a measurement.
{"formula": "K2Mo2O7", "space_group": "P-1", "property": "surface energy and band edges", "of": {"face": "(1 0 0)", "termination": "O, with O at 0.84 Å beneath it as cut"}, "method": {"name": "r²SCAN on a slab, with HSE06 for the band edges that are marked so", "program": "dft", "known_error": "In our tests on ten faces, ionisation energies were on average 0.4 eV off in HSE06 and 0.8 in r²SCAN, and up to 1.1 and 1.7 too low (MgO), and seven faces' affinities 0.3 and 0.4 eV off on average, and up to 0.9 and 1.2; the surface energy is untested."}, "notes": ["The cut isn't flat, but goes round some atoms.", "The cut breaks 18.4 K–O (2.69 to 3.35 Å) bonds per nm², for the two new faces together.", "The slab is bare and stoichiometric. A learned potential (PET-OMat) chose its cut and starting positions, from which r²SCAN relaxed it, with its middle held. A reconstruction may have been missed.", "The remaining notes are on the crystal's structure and ground state.", "In a wide-gap oxide of Ti, V, Nb, Ta, Mo or W, the gap in r²SCAN is typically 0 to 15% below the measured edge of absorption, by our tests."], "values": {"surface_energy_J_per_m2": 0.32, "ionisation_energy_eV": 7.27, "electron_affinity_eV": 3.46, "ionisation_energy_hse06_eV": 8.03, "electron_affinity_hse06_eV": 3.16, "gap_at_face_eV": 3.81, "tensile_surface_stress_averaged_over_directions_N_per_m": 0.3, "outer_atoms_move_out_from_slab_middle_A": {"O": -0.02}}, "structure": {"cell": {"a": 6.979, "b": 7.244, "c": 7.56, "alpha": 82.08, "beta": 68.34, "gamma": 85.66}, "sites": [["K", "2i", 0.1943, 0.3374, 0.3445], ["K", "2i", 0.2612, 0.8805, 0.0641], ["Mo", "2i", 0.2531, 0.4121, 0.8074], ["Mo", "2i", 0.3269, 0.8497, 0.5535], ["O", "2i", 0.0109, 0.5901, 0.1492], ["O", "2i", 0.1183, 0.9608, 0.7107], ["O", "2i", 0.2136, 0.708, 0.4531], ["O", "2i", 0.3232, 0.2703, 0.9814], ["O", "2i", 0.3511, 0.6494, 0.7665], ["O", "2i", 0.3789, 0.3142, 0.593], ["O", "2i", 0.4431, 0.0312, 0.3579]], "relaxed_in": "r²SCAN", "starting_structure": "a measured one from the Crystallography Open Database", "slab": {"atoms": 66, "thickness_A": 19.5, "surface_cell": {"a": 7.24, "b": 7.56, "gamma": 82.1}}}, "ground_state": {"method": "r²SCAN", "program": "dft", "energy_above_hull_meV_per_atom": 0, "magnetic_order": "none"}, "notes_on_the_results": {"notes": ["Another cut of this face gives 0.32 J/m²."]}, "run_times": {"this_property": ["The learned potential PET-OMat, first guess at the structure, which DFT may not use (22 atoms): 11 s on 4 vCPUs (Intel Xeon).", "The learned potential PET-OMat, screening and relaxations of candidate slabs, 3 runs (at most 128 atoms): from 2.3 min (1 face) to 11 min (15 faces) on 16 vCPUs (Intel Xeon), summing to 16 min.", "r²SCAN relaxation in a fixed cell, 10 runs (9 k-points, cell with vacuum): from 35 s (44 atoms, 9 steps) to 1.8 min (66 atoms, 12 steps) on 16 vCPUs (Intel Xeon), summing to 12 min.", "r²SCAN single point, 13 runs (cell with vacuum): from 13 s (44 atoms, 4 k-points) to 45 s (66 atoms, 9 k-points) on 16 vCPUs, summing to 5.5 min.", "r²SCAN single point, 4 runs: from 16 s (22 atoms, 36 k-points) to 35 s (44 atoms, 4 k-points, cell with vacuum) on 4 vCPUs (Intel Xeon), summing to 1.9 min.", "r²SCAN single point with band energies, 5 runs (66 atoms, 9 k-points, bands at 20 k-points, cell with vacuum): 59 s to 2.1 min each on 16 vCPUs (Intel Xeon), summing to 7.9 min.", "r²SCAN single point with band energies, 2 runs (22 atoms, bands at 1 k-point): 15 s (18 k-points) and 18 s (3×3×3 k-mesh) on 4 vCPUs (Intel Xeon).", "HSE06 single point with band energies (22 atoms, 18 k-points, bands at 3 k-points): 49 s on 16 vCPUs (Intel Xeon).", "HSE06 single point, 4 runs (44 atoms, 4 k-points, cell with vacuum): 63 to 94 s each on 16 vCPUs (Intel Xeon), summing to 5.3 min.", "Together these used 13 vCPU-hours.", "These runs were for 5 cuts of its faces together."]}}